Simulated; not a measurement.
{"material": "amorphous Hf₂Y₂O₇ on AlGaAs₂", "family": "amorphous insulators on silicon, germanium and other cubic channels", "design": {"channel": "AlGaAs2", "host": "Hf", "guest": "Y", "share": 0.5, "nitrogen": 0}, "what": "one periodic stack of amorphous Hf₂Y₂O₇ and AlGaAs₂(001), with two interfaces", "formula": "Al24Ga24Hf22Y22As40O89", "method": "A stack is periodic, with two abrupt interfaces on AlGaAs₂(001), and has no native oxide, interlayer, hydrogen or fixed charge. Both of the channel's faces end in Al and Ga. The insulator has just enough extra anions to take the electrons of the faces' cut bonds. The channel is an unstrained, ordered cell of eight atoms, and not a random alloy. The insulator was melted and quenched between the faces by the learned potential PET-MAD, with every mass set to 25 u, under restraints that keep the channel whole, its back bonds free of anions, the anions apart and the film unpolarised. Then r²SCAN relaxed it for up to about eight steps at one k-point, with the channel's inner planes held, and lined up the two sides by the potentials at their atoms. The insulator's edges are medians over 6 cells of the glass alone, which PET-MAD quenched and r²SCAN relaxed. They are from PBE0 with 1/ε∞ of exact exchange, in one snapshot of PET-MAD's zero-point and 300 K vibrations. The channel's edges are HSE06's at r²SCAN's lattice, with the valence edge raised as spin–orbit coupling raises r²SCAN's. The code is our DFT code, but for the channel's lattice and spin–orbit shift and the glass's ε∞, which are VASP's.", "check_against_measurements": {"summary": "This method failed its check, against internal photoemission from one group on 12 channels and photoemission from seven groups on silicon. Between channels, a change in the insulator's conduction edge over the channel's valence edge was 0.68 eV off (root mean square), where 0.5 was allowed and predicting no change gives 0.70. A change of insulator was 0.69 eV off for electrons, against 0.64, and 0.87 for holes, against 0.92. Without silica, both were about twice as far off as predicting no change. Against internal photoemission, the conduction edges of insulators other than silica lay 0.5 eV too low on silicon, on average, and 0.5 eV too high on germanium. Barriers for holes were 0.7 eV too high on average, and Al₂O₃'s and HfO₂'s on silicon 0.9 to 2.3 eV too high. Nine of the alloy channels weren't compared, SiGe among them. The channel's gap, which the barrier for electrons subtracts, is unchecked, as are the density, the permittivity and the bonds.", "properties": {}}, "caveats": ["The potential feels no long-range field, and it sets where the ions near the interface end up, and so the interface's dipole. Melting eight pairs again in r²SCAN moved their mean barriers by up to 0.7 eV, and the standard errors leave that out.", "A stack has a gap if r²SCAN gives it over 0.3 eV at its one k-point. The others are averaged in, and the mean is unsound if they are the majority.", "By our own rule, a cell is partly crystallised if its cations' strongest Bragg peak is over half a perfect crystal's. Glassy ones have 0.15 to 0.4 of it, and some lie between.", "The hybrid's gaps of these glasses can miss those of real films by about 2 eV either way. Silica's is 9.9 eV against a measured 8.9 (Afanas'ev and Stesmans, 2000)."], "this_stack": {"electron_barrier_ev": 1.419, "hole_barrier_ev": 3.03, "r2scan_gap_at_one_k_point_ev": 2.094}, "mean_of_all_stacks": {"electron_barrier_ev": 1.375, "hole_barrier_ev": 3.074, "percent_with_a_gap": 100.0}, "partly_crystallised": false, "strongest_bragg_peak_of_the_cations": 0.336, "mean_atom_of_the_channel_faces": {"bonds_to_insulator_anions": 2.0, "bonds_to_insulator_cations": 0.0, "bonds_along_the_face": 0.0, "share_with_under_four_bonds": 0.0}, "largest_force_left_ev_angstrom": 0.038, "quench_ps": 13.8, "structure_from_learned_potential": {"lattice_angstrom": [[11.347, 0.0, 0.0], [0.0, 11.347, 0.0], [0.0, 0.0, 30.631]], "sites_fractional": [["Al", 0.9801, 0.9849, 0.4646], ["Ga", 0.2784, 0.2633, 0.4596], ["Al", 0.0136, 0.5149, 0.4661], ["Ga", 0.2165, 0.7342, 0.4511], ["Al", 0.5206, 0.0203, 0.4744], ["Ga", 0.7348, 0.2201, 0.4632], ["Al", 0.4978, 0.4732, 0.4678], ["Ga", 0.7707, 0.7778, 0.4645], ["As", 0.123, 0.3713, 0.4192], ["As", 0.3849, 0.1159, 0.4194], ["As", 0.1102, 0.8796, 0.4126], ["As", 0.3781, 0.6174, 0.4164], ["As", 0.6286, 0.368, 0.4187], ["As", 0.8714, 0.1167, 0.4159], ["As", 0.6186, 0.8782, 0.4212], ["As", 0.8735, 0.6263, 0.4198], ["Al", 0.9982, 0.248, 0.3719], ["Ga", 0.251, 0.0004, 0.3711], ["Al", 0.9934, 0.7454, 0.3693], ["Ga", 0.2449, 0.4939, 0.3706], ["Al", 0.5004, 0.2475, 0.3713], ["Ga", 0.7456, 0.9975, 0.3701], ["Al", 0.4995, 0.7496, 0.3712], ["Ga", 0.75, 0.4995, 0.3724], ["As", 0.1246, 0.125, 0.3241], ["As", 0.3754, 0.375, 0.3241], ["As", 0.1246, 0.625, 0.3241], ["As", 0.3754, 0.875, 0.3241], ["As", 0.6246, 0.125, 0.3241], ["As", 0.8754, 0.375, 0.3241], ["As", 0.6246, 0.625, 0.3241], ["As", 0.8754, 0.875, 0.3241], ["Al", 0.0, 0.0, 0.2778], ["Ga", 0.25, 0.25, 0.2778], ["Al", 0.0, 0.5, 0.2778], ["Ga", 0.25, 0.75, 0.2778], ["Al", 0.5, 0.0, 0.2778], ["Ga", 0.75, 0.25, 0.2778], ["Al", 0.5, 0.5, 0.2778], ["Ga", 0.75, 0.75, 0.2778], ["As", 0.1246, 0.375, 0.2315], ["As", 0.3754, 0.125, 0.2315], ["As", 0.1246, 0.875, 0.2315], ["As", 0.3754, 0.625, 0.2315], ["As", 0.6246, 0.375, 0.2315], ["As", 0.8754, 0.125, 0.2315], ["As", 0.6246, 0.875, 0.2315], ["As", 0.8754, 0.625, 0.2315], ["Al", 0.0, 0.25, 0.1852], ["Ga", 0.25, 0.0, 0.1852], ["Al", 0.0, 0.75, 0.1852], ["Ga", 0.25, 0.5, 0.1852], ["Al", 0.5, 0.25, 0.1852], ["Ga", 0.75, 0.0, 0.1852], ["Al", 0.5, 0.75, 0.1852], ["Ga", 0.75, 0.5, 0.1852], ["As", 0.1246, 0.125, 0.1389], ["As", 0.3754, 0.375, 0.1389], ["As", 0.1246, 0.625, 0.1389], ["As", 0.3754, 0.875, 0.1389], ["As", 0.6246, 0.125, 0.1389], ["As", 0.8754, 0.375, 0.1389], ["As", 0.6246, 0.625, 0.1389], ["As", 0.8754, 0.875, 0.1389], ["Al", 0.0026, 0.9993, 0.0925], ["Ga", 0.2491, 0.2554, 0.0877], ["Al", 0.0061, 0.497, 0.0878], ["Ga", 0.2486, 0.7502, 0.0918], ["Al", 0.5071, 0.0018, 0.092], ["Ga", 0.7515, 0.2475, 0.0907], ["Al", 0.506, 0.4974, 0.0926], ["Ga", 0.7504, 0.7431, 0.0908], ["As", 0.1333, 0.3859, 0.0322], ["As", 0.3997, 0.1425, 0.0463], ["As", 0.1244, 0.8751, 0.0457], ["As", 0.3914, 0.6322, 0.0475], ["As", 0.627, 0.3761, 0.044], ["As", 0.8881, 0.13, 0.0448], ["As", 0.6337, 0.877, 0.044], ["As", 0.871, 0.6154, 0.0416], ["Al", 0.9806, 0.2649, 0.9884], ["Ga", 0.2795, 0.9982, 0.0106], ["Al", 0.9768, 0.7641, 0.9997], ["Ga", 0.3046, 0.517, 0.99], ["Al", 0.4918, 0.2884, 0.9898], ["Ga", 0.7856, 0.9813, 0.0012], ["Al", 0.4832, 0.7803, 0.9988], ["Ga", 0.7637, 0.4675, 0.9912], ["O", 0.9042, 0.0241, 0.8028], ["O", 0.4103, 0.4068, 0.9649], ["O", 0.7088, 0.0183, 0.7601], ["O", 0.7841, 0.8013, 0.8815], ["O", 0.9079, 0.8476, 0.6254], ["O", 0.2313, 0.0084, 0.5811], ["O", 0.6223, 0.2717, 0.7778], ["Hf", 0.619, 0.5586, 0.6914], ["Y", 0.749, 0.9194, 0.8216], ["O", 0.9846, 0.5593, 0.6943], ["Hf", 0.326, 0.8059, 0.922], ["O", 0.2538, 0.6005, 0.7563], ["Hf", 0.5139, 0.3246, 0.6365], ["O", 0.5365, 0.515, 0.7607], ["O", 0.5572, 0.2, 0.5924], ["O", 0.063, 0.0793, 0.4948], ["Hf", 0.9156, 0.6519, 0.6411], ["O", 0.7135, 0.7567, 0.5216], ["O", 0.849, 0.3345, 0.9699], ["Y", 0.3799, 0.9415, 0.8269], ["Y", 0.8946, 0.052, 0.6369], ["Hf", 0.5691, 0.1992, 0.835], ["Y", 0.4576, 0.7288, 0.5011], ["Y", 0.8327, 0.3346, 0.6794], ["O", 0.0756, 0.7628, 0.7398], ["O", 0.7854, 0.6787, 0.6849], ["O", 0.2702, 0.788, 0.5055], ["Y", 0.7847, 0.5985, 0.8817], ["O", 0.46, 0.9394, 0.517], ["O", 0.7967, 0.249, 0.5183], ["O", 0.5671, 0.5692, 0.5041], ["O", 0.467, 0.0971, 0.796], ["O", 0.6101, 0.5587, 0.8438], ["O", 0.3877, 0.3756, 0.4821], ["Hf", 0.6726, 0.4378, 0.7965], ["Y", 0.3973, 0.6102, 0.6168], ["Hf", 0.1088, 0.3743, 0.6287], ["Y", 0.9696, 0.8412, 0.9057], ["Hf", 0.1557, 0.629, 0.7009], ["O", 0.3612, 0.8707, 0.9865], ["O", 0.7683, 0.1473, 0.6883], ["O", 0.6598, 0.3921, 0.6602], ["O", 0.0218, 0.2704, 0.6712], ["O", 0.7221, 0.4543, 0.5632], ["O", 0.9094, 0.9588, 0.7078], ["Hf", 0.099, 0.9423, 0.7244], ["Y", 0.3067, 0.3875, 0.5497], ["O", 0.7446, 0.7614, 0.7747], ["Hf", 0.863, 0.105, 0.7449], ["O", 0.8304, 0.5107, 0.8154], ["O", 0.566, 0.8578, 0.8351], ["O", 0.0996, 0.9954, 0.6581], ["O", 0.0102, 0.6929, 0.9508], ["Y", 0.0826, 0.3151, 0.74], ["Y", 0.1808, 0.7296, 0.8053], ["Hf", 0.8549, 0.841, 0.5586], ["O", 0.8893, 0.2802, 0.7472], ["O", 0.2421, 0.2242, 0.5167], ["O", 0.934, 0.4642, 0.6185], ["O", 0.6843, 0.3313, 0.8597], ["O", 0.5104, 0.7573, 0.9422], ["O", 0.954, 0.4581, 0.5124], ["O", 0.1751, 0.509, 0.5864], ["O", 0.0069, 0.014, 0.8775], ["Y", 0.5428, 0.4306, 0.9055], ["O", 0.1601, 0.4529, 0.8555], ["Hf", 0.1462, 0.0734, 0.9197], ["O", 0.8162, 0.2226, 0.603], ["O", 0.5571, 0.7199, 0.7144], ["O", 0.0609, 0.1063, 0.7483], ["Y", 0.2923, 0.0899, 0.6506], ["O", 0.2554, 0.1021, 0.9655], ["Hf", 0.6982, 0.1469, 0.5617], ["O", 0.7479, 0.484, 0.7339], ["Y", 0.3585, 0.4524, 0.7354], ["Y", 0.7159, 0.8544, 0.712], ["Hf", 0.8773, 0.3728, 0.5605], ["O", 0.7562, 0.9866, 0.5789], ["O", 0.1673, 0.8937, 0.9243], ["O", 0.0819, 0.7213, 0.6478], ["O", 0.5965, 0.6143, 0.6268], ["O", 0.9425, 0.4868, 0.8907], ["O", 0.9988, 0.0044, 0.5763], ["Y", 0.6025, 0.9062, 0.9091], ["Y", 0.8861, 0.6114, 0.753], ["O", 0.1206, 0.6202, 0.4808], ["Y", 0.1085, 0.5818, 0.908], ["O", 0.0299, 0.7686, 0.5567], ["O", 0.2423, 0.2603, 0.6126], ["O", 0.3367, 0.5832, 0.5347], ["O", 0.8834, 0.8853, 0.4906], ["Hf", 0.9938, 0.4214, 0.8328], ["O", 0.1642, 0.9334, 0.7945], ["O", 0.0343, 0.4887, 0.7755], ["O", 0.6278, 0.117, 0.4944], ["O", 0.583, 0.2647, 0.9432], ["O", 0.2498, 0.7708, 0.5906], ["O", 0.4566, 0.4827, 0.6756], ["O", 0.4842, 0.7457, 0.5705], ["O", 0.669, 0.0771, 0.8651], ["O", 0.8969, 0.8809, 0.9758], ["Hf", 0.0683, 0.0704, 0.8199], ["O", 0.309, 0.7633, 0.8571], ["O", 0.4164, 0.9471, 0.8973], ["O", 0.3912, 0.8134, 0.7696], ["O", 0.1951, 0.4512, 0.6851], ["O", 0.0538, 0.2564, 0.8194], ["O", 0.0465, 0.7073, 0.857], ["O", 0.3147, 0.7021, 0.6761], ["Hf", 0.4078, 0.8399, 0.7045], ["O", 0.2184, 0.1153, 0.8601], ["Y", 0.2605, 0.2973, 0.8372], ["Hf", 0.6593, 0.611, 0.5646], ["Hf", 0.0966, 0.8713, 0.6078], ["Y", 0.5458, 0.7039, 0.7922], ["O", 0.2657, 0.3124, 0.7681], ["O", 0.0375, 0.2791, 0.5737], ["Hf", 0.1192, 0.1329, 0.5507], ["Y", 0.5603, 0.1231, 0.7304], ["O", 0.7143, 0.0313, 0.9499], ["O", 0.2745, 0.9634, 0.7096], ["O", 0.4453, 0.4303, 0.592], ["O", 0.4057, 0.9374, 0.6342], ["O", 0.4445, 0.3106, 0.8577], ["O", 0.6968, 0.5169, 0.9377], ["O", 0.4397, 0.2103, 0.68], ["Hf", 0.1776, 0.6569, 0.5441], ["Hf", 0.3751, 0.8929, 0.5742], ["O", 0.0193, 0.1826, 0.9424], ["Y", 0.7526, 0.2023, 0.9228], ["O", 0.2765, 0.6239, 0.9424], ["O", 0.5481, 0.9489, 0.7024], ["O", 0.8166, 0.6749, 0.5854]]}, "structure_after_r2scan": {"lattice_angstrom": [[11.347, 0.0, 0.0], [0.0, 11.347, 0.0], [0.0, 0.0, 30.631]], "sites_fractional": [["Al", 0.9781, 0.9849, 0.4646], ["Ga", 0.2786, 0.2625, 0.4604], ["Al", 0.0141, 0.5187, 0.466], ["Ga", 0.2183, 0.7388, 0.4532], ["Al", 0.5204, 0.0213, 0.4756], ["Ga", 0.7316, 0.2223, 0.4641], ["Al", 0.4931, 0.4761, 0.4673], ["Ga", 0.7691, 0.7787, 0.4646], ["As", 0.1231, 0.3719, 0.4202], ["As", 0.3851, 0.1163, 0.42], ["As", 0.1115, 0.8809, 0.4136], ["As", 0.3761, 0.6206, 0.4171], ["As", 0.6276, 0.3701, 0.4194], ["As", 0.869, 0.1191, 0.4168], ["As", 0.6181, 0.8795, 0.4218], ["As", 0.8722, 0.6278, 0.4202], ["Al", 0.9983, 0.2483, 0.372], ["Ga", 0.2516, 0.0011, 0.371], ["Al", 0.9945, 0.7462, 0.3697], ["Ga", 0.2447, 0.4942, 0.3707], ["Al", 0.5008, 0.248, 0.3716], ["Ga", 0.7461, 0.9985, 0.37], ["Al", 0.4999, 0.7503, 0.3714], ["Ga", 0.7499, 0.4996, 0.3721], ["As", 0.1246, 0.125, 0.3241], ["As", 0.3754, 0.375, 0.3241], ["As", 0.1246, 0.625, 0.3241], ["As", 0.3754, 0.875, 0.3241], ["As", 0.6246, 0.125, 0.3241], ["As", 0.8754, 0.375, 0.3241], ["As", 0.6246, 0.625, 0.3241], ["As", 0.8754, 0.875, 0.3241], ["Al", 0.0, 0.0, 0.2778], ["Ga", 0.25, 0.25, 0.2778], ["Al", 0.0, 0.5, 0.2778], ["Ga", 0.25, 0.75, 0.2778], ["Al", 0.5, 0.0, 0.2778], ["Ga", 0.75, 0.25, 0.2778], ["Al", 0.5, 0.5, 0.2778], ["Ga", 0.75, 0.75, 0.2778], ["As", 0.1246, 0.375, 0.2315], ["As", 0.3754, 0.125, 0.2315], ["As", 0.1246, 0.875, 0.2315], ["As", 0.3754, 0.625, 0.2315], ["As", 0.6246, 0.375, 0.2315], ["As", 0.8754, 0.125, 0.2315], ["As", 0.6246, 0.875, 0.2315], ["As", 0.8754, 0.625, 0.2315], ["Al", 0.0, 0.25, 0.1852], ["Ga", 0.25, 0.0, 0.1852], ["Al", 0.0, 0.75, 0.1852], ["Ga", 0.25, 0.5, 0.1852], ["Al", 0.5, 0.25, 0.1852], ["Ga", 0.75, 0.0, 0.1852], ["Al", 0.5, 0.75, 0.1852], ["Ga", 0.75, 0.5, 0.1852], ["As", 0.1246, 0.125, 0.1389], ["As", 0.3754, 0.375, 0.1389], ["As", 0.1246, 0.625, 0.1389], ["As", 0.3754, 0.875, 0.1389], ["As", 0.6246, 0.125, 0.1389], ["As", 0.8754, 0.375, 0.1389], ["As", 0.6246, 0.625, 0.1389], ["As", 0.8754, 0.875, 0.1389], ["Al", 0.0009, 0.9995, 0.0929], ["Ga", 0.2482, 0.2554, 0.0881], ["Al", 0.0044, 0.4973, 0.0879], ["Ga", 0.2474, 0.7503, 0.0927], ["Al", 0.5055, 0.0022, 0.0921], ["Ga", 0.7501, 0.2481, 0.0917], ["Al", 0.5036, 0.4992, 0.0931], ["Ga", 0.7492, 0.7438, 0.0916], ["As", 0.1281, 0.3825, 0.0326], ["As", 0.3956, 0.1412, 0.0465], ["As", 0.1193, 0.871, 0.047], ["As", 0.3861, 0.632, 0.0486], ["As", 0.6229, 0.3747, 0.0462], ["As", 0.8828, 0.1286, 0.0462], ["As", 0.6291, 0.8746, 0.0449], ["As", 0.8661, 0.6143, 0.0431], ["Al", 0.9702, 0.2617, 0.9901], ["Ga", 0.2678, 0.9991, 0.0127], ["Al", 0.9712, 0.7626, 0.0011], ["Ga", 0.2953, 0.5151, 0.9924], ["Al", 0.4873, 0.2886, 0.9924], ["Ga", 0.779, 0.9813, 0.0024], ["Al", 0.4741, 0.781, 0.0007], ["Ga", 0.7567, 0.4678, 0.9936], ["O", 0.885, 0.0401, 0.806], ["O", 0.4048, 0.4071, 0.9686], ["O", 0.6965, 0.021, 0.7602], ["O", 0.7716, 0.8036, 0.8833], ["O", 0.9042, 0.8466, 0.626], ["O", 0.2267, 0.0062, 0.5822], ["O", 0.6084, 0.2694, 0.7818], ["Hf", 0.6112, 0.5621, 0.6897], ["Y", 0.7361, 0.923, 0.8229], ["O", 0.9711, 0.5614, 0.6963], ["Hf", 0.3149, 0.8056, 0.9248], ["O", 0.2393, 0.5979, 0.758], ["Hf", 0.5068, 0.3228, 0.6392], ["O", 0.5078, 0.5099, 0.7723], ["O", 0.5593, 0.2023, 0.5952], ["O", 0.0588, 0.0793, 0.4955], ["Hf", 0.9079, 0.6514, 0.642], ["O", 0.7085, 0.758, 0.5215], ["O", 0.8399, 0.3347, 0.9735], ["Y", 0.3666, 0.9378, 0.8295], ["Y", 0.8923, 0.0462, 0.6376], ["Hf", 0.5559, 0.2, 0.8394], ["Y", 0.4597, 0.7313, 0.5009], ["Y", 0.8283, 0.3227, 0.6727], ["O", 0.0697, 0.7637, 0.7406], ["O", 0.7742, 0.6801, 0.6851], ["O", 0.2706, 0.7902, 0.5087], ["Y", 0.7772, 0.5982, 0.8842], ["O", 0.4602, 0.9396, 0.5182], ["O", 0.7958, 0.2532, 0.519], ["O", 0.5636, 0.5685, 0.5048], ["O", 0.4501, 0.0981, 0.8009], ["O", 0.6032, 0.5598, 0.8492], ["O", 0.3869, 0.3756, 0.483], ["Hf", 0.6559, 0.4379, 0.8001], ["Y", 0.3867, 0.6088, 0.6169], ["Hf", 0.1079, 0.3707, 0.6288], ["Y", 0.9572, 0.8389, 0.9073], ["Hf", 0.144, 0.6268, 0.7023], ["O", 0.3518, 0.8719, 0.9892], ["O", 0.7687, 0.1379, 0.6854], ["O", 0.653, 0.3914, 0.6631], ["O", 0.0206, 0.2647, 0.6706], ["O", 0.7227, 0.4569, 0.5651], ["O", 0.9023, 0.954, 0.7112], ["Hf", 0.0898, 0.942, 0.7265], ["Y", 0.3052, 0.3867, 0.5497], ["O", 0.7332, 0.7649, 0.7766], ["Hf", 0.852, 0.106, 0.7446], ["O", 0.8187, 0.5073, 0.8182], ["O", 0.5529, 0.8585, 0.8371], ["O", 0.0945, 0.989, 0.6598], ["O", 0.9986, 0.6901, 0.952], ["Y", 0.0702, 0.3172, 0.7401], ["Y", 0.1689, 0.7271, 0.8065], ["Hf", 0.8509, 0.8419, 0.5586], ["O", 0.8758, 0.2825, 0.7433], ["O", 0.2426, 0.2209, 0.5177], ["O", 0.9315, 0.4627, 0.6194], ["O", 0.6724, 0.3288, 0.8635], ["O", 0.4989, 0.7579, 0.9443], ["O", 0.9588, 0.4673, 0.5143], ["O", 0.1753, 0.509, 0.5887], ["O", 0.9929, 0.0104, 0.8786], ["Y", 0.535, 0.432, 0.9089], ["O", 0.1519, 0.4531, 0.8567], ["Hf", 0.1286, 0.0714, 0.9213], ["O", 0.8164, 0.2254, 0.6037], ["O", 0.545, 0.7151, 0.7173], ["O", 0.0485, 0.1069, 0.7501], ["Y", 0.2861, 0.0847, 0.6517], ["O", 0.2277, 0.1039, 0.9701], ["Hf", 0.6974, 0.1496, 0.5625], ["O", 0.7203, 0.4978, 0.7397], ["Y", 0.3476, 0.4529, 0.7376], ["Y", 0.7036, 0.8552, 0.7137], ["Hf", 0.878, 0.3759, 0.5597], ["O", 0.7553, 0.9894, 0.5792], ["O", 0.155, 0.8926, 0.9272], ["O", 0.0742, 0.7172, 0.6484], ["O", 0.5888, 0.6138, 0.6265], ["O", 0.9346, 0.4837, 0.8932], ["O", 0.9969, 0.0027, 0.577], ["Y", 0.5927, 0.9063, 0.9107], ["Y", 0.8699, 0.6098, 0.7548], ["O", 0.1213, 0.6238, 0.4809], ["Y", 0.1002, 0.5813, 0.909], ["O", 0.0251, 0.7657, 0.5578], ["O", 0.2405, 0.2569, 0.6142], ["O", 0.3323, 0.5812, 0.5357], ["O", 0.882, 0.8853, 0.4913], ["Hf", 0.9845, 0.4235, 0.8343], ["O", 0.1478, 0.9329, 0.7968], ["O", 0.0221, 0.4918, 0.7768], ["O", 0.6263, 0.1194, 0.4962], ["O", 0.5787, 0.2658, 0.9464], ["O", 0.2447, 0.7663, 0.592], ["O", 0.4499, 0.4836, 0.678], ["O", 0.4782, 0.7436, 0.571], ["O", 0.6554, 0.0752, 0.8677], ["O", 0.8913, 0.8804, 0.9783], ["Hf", 0.0533, 0.0725, 0.8213], ["O", 0.293, 0.7611, 0.8603], ["O", 0.4035, 0.9466, 0.8997], ["O", 0.3763, 0.8083, 0.7725], ["O", 0.1822, 0.4493, 0.6868], ["O", 0.0398, 0.2589, 0.8202], ["O", 0.0318, 0.7043, 0.8584], ["O", 0.3047, 0.6981, 0.6781], ["Hf", 0.3946, 0.8354, 0.7072], ["O", 0.2014, 0.1179, 0.8626], ["Y", 0.2509, 0.2967, 0.8382], ["Hf", 0.6548, 0.6114, 0.5645], ["Hf", 0.0927, 0.8678, 0.6084], ["Y", 0.5349, 0.7015, 0.7947], ["O", 0.2526, 0.3112, 0.7691], ["O", 0.0371, 0.2801, 0.573], ["Hf", 0.1168, 0.1312, 0.5507], ["Y", 0.5375, 0.1198, 0.736], ["O", 0.7066, 0.0312, 0.9516], ["O", 0.2675, 0.9645, 0.7128], ["O", 0.4381, 0.4279, 0.5947], ["O", 0.3957, 0.9303, 0.6354], ["O", 0.4316, 0.3103, 0.8625], ["O", 0.6897, 0.5188, 0.9408], ["O", 0.4317, 0.2082, 0.6823], ["Hf", 0.173, 0.6539, 0.5448], ["Hf", 0.3689, 0.8896, 0.5739], ["O", 0.9959, 0.1782, 0.9429], ["Y", 0.7487, 0.2023, 0.9244], ["O", 0.2661, 0.6232, 0.9455], ["O", 0.5328, 0.9458, 0.7069], ["O", 0.8085, 0.6782, 0.5867]]}, "definitions": "The barrier for holes is the channel's valence edge less the insulator's, and that for electrons is the insulator's conduction edge less the channel's. By our own rule, the glass's valence edge passes over one filled level for every 20 anions, which in oxides usually puts it 0.2 to 0.7 eV under the highest, and with nitrogen can put it further. Its conduction edge passes over up to as many empty levels that are spread over fewer than ten atoms.", "run_times": ["r²SCAN and HSE06 on the channel's crystal in our DFT code (8 atoms): 41 s on 16 vCPUs (AMD EPYC).", "melt, quench and vibrations of the glass with PET-MAD, 6 runs (99 atoms): 831 to 927 s each on 4 vCPUs (Intel Xeon).", "r²SCAN relaxation of the glass in our DFT code, 6 runs (99 atoms): 112 to 301 s each on 16 vCPUs (AMD EPYC, Intel Xeon).", "levels of the glass in our DFT code, once with HSE06 and twice with dielectric-dependent PBE0, 6 runs (99 atoms): 342 to 863 s each on 16 vCPUs (AMD EPYC, Intel Xeon).", "melt and quench of the insulator on the channel with PET-MAD, 10 runs (221 atoms): 509 to 1,743 s each on 16 vCPUs (AMD EPYC, Intel Xeon).", "r²SCAN relaxation of the stack in our DFT code, 10 runs (221 atoms): 185 to 621 s each on 16 vCPUs (AMD EPYC, Intel Xeon)."]}